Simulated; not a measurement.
{"formula": "Pd3Se4", "space_group": "Fd-3m", "property": "relaxed structure and formation energy", "method": {"name": "r²SCAN", "program": "dft", "known_error": "On compounds other than oxides and halides in our tests, it missed measured formation enthalpies by 0.06 eV per atom and volumes by 1.6% on average. Its competing phases and elements may have used any of our builds. Put on one zero, their energies agreed within 0.13 meV per atom in nine of ten, but about one magnetic run in fifty ended in another state."}, "notes": ["A learned potential took the relaxation's first steps, and DFT finished it. No distortion of lower symmetry was looked for, except any that an order of spins or orbitals brings, so the crystal may be unstable against one.", "The hull is built from a list of measured and predicted phases of these elements, in the same method. Most of those were relaxed by a learned potential and then loosely by DFT, which in a few left the potential's cell as it was.", "In our tests the cohesive energies of 22 transition metals missed by 0.4 eV per atom on average, and a compound carries its elements' errors in proportion.", "The states at the Fermi level are averaged over about 0.1 eV.", "A label such as Pd1 counts that element's sites, in the structure's order.", "The formation energy is relative to fcc Pd (ferromagnetic in r²SCAN, unlike the real metal; the moments lower that metal by about 10 meV per Pd atom) and trigonal Se."], "values": {"formation_energy_eV_per_atom": -0.327, "energy_above_hull_meV_per_atom": 36, "cohesive_energy_eV_per_atom": 3.53, "band_gap_eV": 0.0, "states_at_fermi_level_per_eV_per_atom": 0.46, "unenhanced_sommerfeld_coefficient_mJ_per_K2_per_mol_of_atoms": 1.08, "density_g_per_cm3": 7.19, "volume_Å3_per_atom": 20.95, "magnetic_order": "none", "dimensions_of_bonding": 3, "is_polar": false, "nearest_neighbours_Å": {"Pd–Se": 2.47}, "neighbours": {"Pd1": "4 Se at 2.47 Å [PdSe₄ tetrahedron]", "Pd2": "6 Se at 2.53 Å [PdSe₆ octahedron, angles 85 to 95°]", "Se": "4 Pd (1 at 2.47 and 3 at 2.53 Å)"}, "shortest_distances_of_other_pairs_Å": {"Pd–Pd": 3.73}, "lowest_mixture_of_other_formulas": [{"formula": "PdSe", "space_group": "P4_2/m", "share_of_atoms": 0.571, "formation_energy_eV_per_atom": -0.389, "structure_is_from": "the Materials Project"}, {"formula": "PdSe2", "space_group": "Pbca", "share_of_atoms": 0.429, "formation_energy_eV_per_atom": -0.325, "structure_is_from": "the Materials Project"}], "energy_above_that_mixture_meV_per_atom": 36}, "structure": {"origin_choice": 2, "cell": {"a": 10.547}, "sites": [["Pd", "8a", 0.125, 0.125, 0.125], ["Pd", "16d", 0.5, 0.5, 0.5], ["Se", "32e", 0.2602, 0.2602, 0.2602]], "relaxed_in": "r²SCAN", "before_relaxation": {"source": "a calculated one from the Alexandria database", "space_group": "Fd-3m", "origin_choice": 2, "cell": {"a": 10.642}, "sites": [["Pd", "8a", 0.125, 0.125, 0.125], ["Pd", "16d", 0.5, 0.5, 0.5], ["Se", "32e", 0.2604, 0.2604, 0.2604]]}}, "notes_on_the_results": {"notes": ["Through its 4 Se, Pd1 shares corners with 12 Pd (Pd–Se–Pd 122°). Through its 6 Se, Pd2 shares edges with 6 Pd, and corners with 6 Pd (Pd–Se–Pd 122°).", "An estimate puts this formula's other structure higher. It rests on a stored DFT result in the DFT code's r²SCAN+rVV10, shifted by a fit to the scale of the DFT code's r²SCAN. Only the shift depends on a structure that a learned potential relaxed. The nearest is in space group C2/m, and is estimated to lie about 5 meV per atom higher.", "The relaxed crystal is itself among the listed phases, one built by analogy with a form of Ni₃Se₄.", "No lower state came from starting with parallel or opposed spins."]}, "run_times": {"relaxation_and_ground_state": ["The learned potential PET-MAD, first guess at the structure, which DFT may not use (14 atoms): 11 s on 4 vCPUs (Intel Xeon).", "r²SCAN single point, 10 runs: from 7 s (14 atoms, 5×5×5 k-mesh, light settings) to 63 s (28 atoms, 64 k-points, spin-polarised, light settings) on 4 vCPUs, summing to 3.2 min.", "r²SCAN relaxation (14 atoms, 5×5×5 k-mesh, 4 steps): 13 s on 4 vCPUs (Intel Xeon 6975P-C).", "r²SCAN single point with band energies (14 atoms, 6×6×6 k-mesh, bands at 47 k-points): 19 s on 4 vCPUs (Intel Xeon 6975P-C).", "Together these used 16 vCPU-minutes."]}}